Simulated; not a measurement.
{"formula": "Sr2Ca6IrPd", "space_group": "Fm-3m", "property": "orbital make-up of the electronic states", "method": {"name": "r²SCAN, with Löwdin's projections of the states", "program": "our DFT code", "known_error": "In our tests on 61 crystals, our DFT code and VASP agreed within 0.05 eV on a centre and 1 point on a share nine times in ten, but another choice of orbitals often changes a share by 10 to 60% of itself, and typically moves a centre by 0.1 eV, or by 0.3 for an early metal's d and 0.7 for a metal's p."}, "notes": ["Our DFT code projects the states on free atoms' orbitals, made orthogonal by Löwdin's method, and our own script averages over energy, so counts and shares are approximate.", "The values leave out spin–orbit coupling.", "The remaining notes are on the crystal's structure and ground state.", "r²SCAN can give a metal moments that are too large, or that the real one lacks, and can choose the wrong order."], "caution": "Some of these results are doubtful; see the notes after them.", "values": {"filled_shells": null, "shares_at_the_fermi_level_percent": null}, "structure": {"cell": {"a": 11.403}, "sites": [["Sr", "8c", 0.25, 0.25, 0.25], ["Ca", "24e", 0.2452, 0, 0], ["Ir", "4a", 0, 0, 0], ["Pd", "4b", 0.5, 0.5, 0.5]], "relaxed_in": "r²SCAN", "starting_structure": "a calculated one from the Alexandria database"}, "ground_state": {"method": "r²SCAN", "program": "our DFT code", "energy_above_hull_meV_per_atom": 41, "magnetic_order": "ferromagnetic"}, "notes_on_the_results": {"notes": ["A run for this analysis departs from the ground state's: a moment differs by 0.43 μB. So one of the two isn't converged, or they are in different states. For that reason its figures, which follow, don't count as the crystal's values. Filled states per atom, of the shells that this analysis covers, with their centre, and in brackets their mean energies around the 10% and the 90% mark: Ir 5d, 8.9 electrons at −1.90 eV (−2.14 to −1.49); Pd 4d, 9.8 electrons at −2.95 eV (−3.01 to −2.84). Energies are from the Fermi level, and states are counted down to −12 eV. A shell may have gaps between its marks, and a little weight in a distant band can pull either one far out.", "A run for this analysis departs from the ground state's: a moment differs by 0.43 μB. So one of the two isn't converged, or they are in different states. For that reason its figures, which follow, don't count as the crystal's values. States at the Fermi level, per eV and per atom of each element: Sr 4d 1.145, Ca 3d 0.446, Ir 5d 0.222 and Pd 4d 0.080. So the states there are 32% Sr 4d, 37% Ca 3d, 3% Ir 5d, 1% Pd 4d and 28% in other orbitals. The d shells of Sr and Ca are wide enough to take in part of their neighbours' states, so their shares can be too high. All the states, of both spins, per eV and atom: 0.727 at the Fermi level. Below it they average 0.704 over 0.3 eV and 0.607 over 1.5 eV, and above it 0.655 and 0.901. Within 1.5 eV of the Fermi level, and averaged over about 0.1 eV, that density is highest (1.16) at +0.65 eV. It is lowest (0.39) at −1.10 eV."]}, "run_times": {"this_property": ["Our DFT code, r²SCAN single point with density of states, 8 runs (10 atoms, 10×10×10 k-mesh for the density of states, spin-polarised): from 35 s (6×6×6 k-mesh) to 59 s (8×8×8 k-mesh) on 16 vCPUs (AMD EPYC), summing to 6.2 min.", "Of these, the runs added for the analysis of the shells (methods run: r²SCAN) used 51 vCPU-minutes.", "Of these, the runs added for the analysis of the Fermi level (methods run: r²SCAN) used 49 vCPU-minutes.", "A calculation may also rest on runs that weren't added for it."]}}